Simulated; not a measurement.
{"film": "amorphous In–Ga–Zn oxide (In:Ga:Zn = 1:1:4)", "defect": "one added H", "series": "Added H atoms in amorphous In–Ga–Zn oxide (In:Ga:Zn = 1:1:4), from site to site", "method": "Plane-wave PAW DFT in our DFT code, at the one k-point (¼, ¼, ¼) and at the film's own fixed lattice. r²SCAN found the structures, with the middle of a smooth cutoff at 330 eV in the searches and then at 540 eV. HSE06, DD-PBE0 and HISS are single points at those structures, at 510 eV. DD-PBE0 has 1/ε∞ = 0.272 of exact exchange, by the film's calculated ε∞, and HISS is a double range-separated hybrid. An even number of electrons was relaxed without spin, and then tested for a lower magnetic state in r²SCAN, but in the hybrids only at saddles with a narrow gap. \"HSE06, relaxed\" is no single point, but has each structure converged again in HSE06. At each charge DFT relaxed starting structures about the site, and for a full shell that stayed there a learned potential proposed more. The lowest form at the site was taken, which needn't be the lowest in the cell. Where hops were searched, it then settled, step by step, into any lower minimum that it reaches with its electrons kept, either over less than 0.2 eV or, if that minimum is no hop away, by a way no higher than its lowest hop. Values are for the settled form unless they say otherwise. H was searched throughout one sphere, of radius 3.5 Å about an O, so its forms lie at different places. At +1 it's a hydroxyl. At −1 it was searched as H⁻ on metal, and separately as a hydroxyl beside two electrons that metals trap within 4.2 Å of the H, and a level takes the lower of those in each method unless it says otherwise. That second search mostly began by drawing two metals together as the O between them made way. It had no learned potential, hops or settling, so how fast its form arises is unknown, and charge 0 wasn't started from it. A hop moves an O or H by over 1.5 Å to another site, or changes what an H is bonded to. It keeps any trapped electrons at every minimum and saddle on its way, and in r²SCAN has a barrier back of at least 0.15 eV. Its barrier is r²SCAN's highest saddle over the start, with no zero-point energy or correction for images. Where it has several, those within 0.1 eV of that one were tested too, and some lower ones, as where its prefactor is large. Its rate adds the waiting time over any of them that lengthens the wait by a quarter or more in some method. An untested one may still be the slowest. A rate is along that one way, and counts no time in any minimum but the start. A hop's end may fall further. A single hop may be undone, so these aren't the activation energies of diffusion. Climbing-image nudged elastic bands (NEBs) ran towards the likeliest neighbouring minima. A saddle was sought at each hump, and any that converged was relaxed down both sides, until saddles, or NEBs with no hump, joined the two ends, or a few rounds had run. The lowest hops found are given, with each sort of end in turn. Rates are from harmonic transition-state theory with quantum modes and no thermal expansion, times Skodje and Truhlar's tunnelling factor for a parabolic barrier. A prefactor is one saddle's rate divided by exp(−barrier/kT), so it includes the zero-point energy, which the barrier leaves out. Every method's rate has r²SCAN's prefactor, in which any other mode within 15 cm⁻¹ of zero counts as 15. The modes are the whole cell's, at the lower cutoff. Structures and charges are r²SCAN's. In, Ga and Zn count as bonded to O within 2.65, 2.35 and 2.5 Å, and to H within 2.45, 2.2 and 2.25. A bond to O is broken or made if it passes that by 0.15 Å on both sides. Coordinates are in Å from the O, the vacant site, the H or the middle of two H.", "film's_making": "The film is modelled by 6 cubic, periodic and stoichiometric cells of 156 atoms, with no surface and no hydrogen of their own. A learned potential cooled each from a melt, at 10 K/ps from 1,900 to 700 K, at no pressure. 2 more of this film's cells were dropped for beginning to crystallise. r²SCAN relaxed the cells to zero pressure, though a cube keeps a shear stress of about 1 GPa, and aged them: it put a vacancy (neutral, and +2) or a proton at each O, or a hydride beside each metal atom, relaxed, undid that and relaxed again, and kept any form that was over 0.04 eV lower with no O–O or metal–metal bond. A wider search can still find lower ones. A sputtered or ALD film isn't made so, and its structure may differ.", "known_errors": "At 34 sites r²SCAN's search was repeated with twice the effort and another seed. Of their 50 lowest barriers, 37 stayed within 0.05 eV. The rest moved by a median of 24%, and three several-fold, mostly as the defect began in another form. At the full cutoff and with opposite finite differences, 12 hops' r²SCAN prefactors moved by 0.08 of a decade (root mean square; 20%), but the harmonic approximation itself wasn't tested. Converged again in cells eight times as large, in r²SCAN at the lower cutoff, 61 barriers moved by 0.10 eV (root mean square; 12% of their mean), and most where the defect rearranges the film widely. Nine more had saddles whose filled level lay over r²SCAN's conduction edge or within 0.3 eV of it, and at least four of those ionised. Even with their electrons kept at the defect, the nine fell by 25% on average (17% in HSE06 at those structures), and two by over 75%. At the same structures, 31 r²SCAN barriers differed in VASP by 0.05 eV (root mean square; 6%). Against the RPA at the same structures, 36 barriers of defects with H were on average 12% lower in r²SCAN, and 7 to 8% in HSE06 and DD-PBE0, while HISS's scattered by 12%. For 24 of bare vacancies, the root mean square difference was 5% in HSE06 and DD-PBE0, 10% in r²SCAN and 14% in HISS. ", "lab_check": "We found no measurement of single hops in a film, or of H⁻'s, so only H⁺'s long-range diffusion was tested. For H⁺ in crystalline In₂O₃, HSE06's diffusivity at 450 °C was 6 times the measured one, within our bar of 30 times, but its activation energy was 44% (0.21 eV) too high, which misses our bar of 25%. In amorphous InGaZnO₄, HSE06's diffusivity (a geometric mean of eight cells) was off from four measured ones by a factor of 12 (from the logarithms' root mean square), within the bar of 30, being about 12 times too low at 100 °C and 19 times too high at 400. Its activation energy was 54% (0.44 eV) over the slope through those four, which misses the bar of 25%, and the other methods' were 46 to 68% over. The search was widened after the first comparison, in which HSE06 had a factor of 14 and 61%. The four are from one study, by way of a later paper's figure, of films rich in H whose ratio we took to be 1:1:1, and don't lie on one line: deuterium's slope up to 200 °C is 0.89 eV, and H's from 300 °C is 1.29. In crystalline ZnO, where we set no bar as measured slopes disagree, HSE06's diffusivity at 300 °C was about 85 times two measured ones, which traps may lower. Models of films' anneals and transistors' drift that were built on like calculations have missed their tests against measurements.", "cell": {"atoms": "In12 Ga12 Zn48 O84", "side_Å": 12.55, "film's_density_g/cm³": 5.7}, "site": "cell 5, site 107, an O that was chosen at random, apart from its cell's others", "charges": [{"charge": "+1", "start": {"hydrogen_is": "a hydroxyl", "hydrogen": [{"nearest_O_Å": 0.976, "next_O_Å": 2.02, "between_those_O_Å": 2.85, "nearest_O's_metals": "Zn at 1.97 Å (4 O), Zn at 2.08 Å (5 O), Zn at 2.21 Å (5 O)", "Bader_charge_e": 0.6}]}, "search": "20 relaxations at neighbouring places, 21 NEBs and 26 saddles", "hops": [{"hop": "the proton moves to another O", "saddles_on_the_way": 1, "H_moves_Å": [1.14], "film's_change": {"furthest_move": "Zn by 0.65 Å", "move_over_0.5_Å": "2 Zn and 1 In", "bonds_broken": "2 Zn–O", "bonds_made": "1 Zn–O"}, "saddle": {"its_unstable_mode_moves_most": "H", "hydrogen": [{"nearest_O_Å": 1.202, "next_O_Å": 1.27, "between_those_O_Å": 2.45, "nearest_O's_metals": "Zn at 2.17 Å (4 O), Zn at 2.20 Å (4 O), In at 2.26 Å (5 O), In at 2.38 Å (6 O)", "Bader_charge_e": 0.61}], "atoms_within_3.5_Å_of_the_moving_H_xyz": "H 0.00 0.00 0.00; O 0.35 0.45 1.06; O -0.24 -0.74 -1.00; Zn 2.12 -0.51 0.26; Zn 0.12 -2.47 -0.22; Zn -2.30 -0.52 -1.05; In -1.65 0.57 2.12; O -2.76 0.69 0.37; Zn -0.10 -0.55 -3.04; O 2.96 0.56 -1.05; Zn 1.23 -0.27 2.94; O 1.99 -2.55 0.32; In 0.86 2.69 1.70", "imaginary_wavenumber_cm⁻¹": 946}, "end": {"hydrogen_is": "a hydroxyl", "hydrogen": [{"nearest_O_Å": 0.984, "next_O_Å": 1.82, "between_those_O_Å": 2.78, "nearest_O's_metals": "Zn at 2.06 Å (4 O), In at 2.25 Å (6 O), In at 2.32 Å (6 O)", "Bader_charge_e": 0.6}]}, "end_over_the_start_eV": {"r²SCAN": 0.13, "HSE06": 0.14, "DD-PBE0": 0.14, "HISS": 0.15, "HSE06, relaxed": 0.13}, "barrier_eV": {"r²SCAN": 0.35, "HSE06": 0.36, "DD-PBE0": 0.38, "HISS": 0.44, "HSE06, relaxed": 0.36}, "barrier's_range_across_methods": {"eV": 0.09, "percent_of_their_mean": 23}, "zero-point_change_eV": -0.14, "rates": {"100 °C": {"prefactor_THz": 1300.0, "log10_of_the_rate_per_second": {"r²SCAN": 10.3, "HSE06": 10.2, "DD-PBE0": 10.0, "HISS": 9.2, "HSE06, relaxed": 10.2}, "range_in_decades": 1.2, "H's_rate_over_D's": 4.6}, "250 °C": {"prefactor_THz": 360.0, "log10_of_the_rate_per_second": {"r²SCAN": 11.2, "HSE06": 11.0, "DD-PBE0": 10.9, "HISS": 10.3, "HSE06, relaxed": 11.0}, "range_in_decades": 0.8, "H's_rate_over_D's": 3.0}, "400 °C": {"prefactor_THz": 180.0, "log10_of_the_rate_per_second": {"r²SCAN": 11.6, "HSE06": 11.5, "DD-PBE0": 11.4, "HISS": 11.0, "HSE06, relaxed": 11.5}, "range_in_decades": 0.7, "H's_rate_over_D's": 2.4}}}, {"hop": "the proton moves to another O", "saddles_on_the_way": 2, "H_moves_Å": [3.34], "film's_change": {"furthest_move": "Zn by 0.82 Å", "move_over_0.5_Å": "2 Zn and 1 O", "bonds_broken": "3 Zn–O", "bonds_made": "1 Zn–O"}, "saddle": {"its_unstable_mode_moves_most": "H", "hydrogen": [{"nearest_O_Å": 1.188, "next_O_Å": 1.31, "between_those_O_Å": 2.49, "nearest_O's_metals": "Ga at 1.93 Å (4 O), Zn at 2.11 Å (4 O), Zn at 2.12 Å (4 O)", "Bader_charge_e": 0.61}], "atoms_within_3.5_Å_of_the_moving_H_xyz": "H 0.00 0.00 0.00; O 0.41 -0.49 -1.00; O -0.70 0.51 0.99; Zn -1.72 1.38 -0.38; Zn 0.42 -2.41 -0.11; Zn -1.19 -0.85 2.30; Ga 1.96 0.10 -1.99; Zn -1.09 -1.46 -2.13; O -1.27 -2.40 1.04; O -2.60 -0.62 -1.29; Zn 0.33 1.30 2.71; O 0.60 -0.98 3.01; O 1.56 2.31 1.63; Zn 0.88 2.87 -1.26; O -0.96 2.88 -1.26; O 2.10 -2.45 0.85", "imaginary_wavenumber_cm⁻¹": 959}, "end": {"hydrogen_is": "a hydroxyl", "hydrogen": [{"nearest_O_Å": 0.978, "next_O_Å": 2.25, "between_those_O_Å": 3.19, "nearest_O's_metals": "Ga at 1.95 Å (4 O), Zn at 2.20 Å (4 O), Zn at 2.20 Å (4 O)", "Bader_charge_e": 0.59}]}, "end_over_the_start_eV": {"r²SCAN": 0.65, "HSE06": 0.63, "DD-PBE0": 0.61, "HISS": 0.47, "HSE06, relaxed": 0.63}, "barrier_eV": {"r²SCAN": 0.84, "HSE06": 0.84, "DD-PBE0": 0.84, "HISS": 0.79, "HSE06, relaxed": 0.84}, "barrier's_range_across_methods": {"eV": 0.05, "percent_of_their_mean": 6}, "zero-point_change_eV": -0.08, "rates": {"100 °C": {"prefactor_THz": 160.0, "log10_of_the_rate_per_second": {"r²SCAN": 2.9, "HSE06": 2.8, "DD-PBE0": 2.8, "HISS": 3.5, "HSE06, relaxed": 2.8}, "range_in_decades": 0.7, "H's_rate_over_D's": 4.7}, "250 °C": {"prefactor_THz": 57.0, "log10_of_the_rate_per_second": {"r²SCAN": 5.7, "HSE06": 5.6, "DD-PBE0": 5.6, "HISS": 6.1, "HSE06, relaxed": 5.6}, "range_in_decades": 0.5, "H's_rate_over_D's": 3.0}, "400 °C": {"prefactor_THz": 33.0, "log10_of_the_rate_per_second": {"r²SCAN": 7.3, "HSE06": 7.2, "DD-PBE0": 7.2, "HISS": 7.6, "HSE06, relaxed": 7.2}, "range_in_decades": 0.4, "H's_rate_over_D's": 2.4}}}, {"hop": "the proton moves to another O", "saddles_on_the_way": 1, "H_moves_Å": [2.94], "film's_change": {"furthest_move": "Zn by 1.44 Å", "move_over_0.5_Å": "3 Zn and 1 O", "bonds_broken": "3 Zn–O", "bonds_made": "3 Zn–O"}, "saddle": {"its_unstable_mode_moves_most": "H", "hydrogen": [{"nearest_O_Å": 1.138, "next_O_Å": 1.31, "between_those_O_Å": 2.43, "nearest_O's_metals": "Ga at 1.88 Å (4 O), Zn at 2.03 Å (5 O), In at 2.29 Å (5 O)", "Bader_charge_e": 0.61}], "atoms_within_3.5_Å_of_the_moving_H_xyz": "H 0.00 0.00 0.00; O -0.96 0.38 -0.48; O 0.92 -0.42 0.84; Zn -1.40 -0.04 1.46; Zn 2.13 0.11 -0.55; Ga -1.19 2.24 -0.62; O -0.13 -2.06 -1.78; O 1.85 1.77 -1.39; O -1.63 -1.97 1.43; In -1.84 -0.97 -2.12; In -0.47 -3.01 0.01; Zn 1.33 -1.86 2.05; O -0.40 3.28 0.69; O -1.54 1.25 2.82", "imaginary_wavenumber_cm⁻¹": 588}, "end": {"hydrogen_is": "a hydroxyl", "hydrogen": [{"nearest_O_Å": 0.989, "next_O_Å": 1.96, "between_those_O_Å": 2.89, "nearest_O's_metals": "Ga at 1.91 Å (4 O), Zn at 2.08 Å (4 O), In at 2.40 Å (5 O)", "Bader_charge_e": 0.61}]}, "end_over_the_start_eV": {"r²SCAN": 0.53, "HSE06": 0.57, "DD-PBE0": 0.6, "HISS": 0.71, "HSE06, relaxed": 0.56}, "barrier_eV": {"r²SCAN": 1.2, "HSE06": 1.22, "DD-PBE0": 1.25, "HISS": 1.35, "HSE06, relaxed": 1.22}, "barrier's_range_across_methods": {"eV": 0.15, "percent_of_their_mean": 12}, "zero-point_change_eV": -0.14, "rates": {"100 °C": {"prefactor_THz": 1200.0, "log10_of_the_rate_per_second": {"r²SCAN": -1.2, "HSE06": -1.4, "DD-PBE0": -1.8, "HISS": -3.1, "HSE06, relaxed": -1.4}, "range_in_decades": 2.0, "H's_rate_over_D's": 3.6}, "250 °C": {"prefactor_THz": 380.0, "log10_of_the_rate_per_second": {"r²SCAN": 3.0, "HSE06": 2.9, "DD-PBE0": 2.6, "HISS": 1.6, "HSE06, relaxed": 2.9}, "range_in_decades": 1.4, "H's_rate_over_D's": 2.6}, "400 °C": {"prefactor_THz": 210.0, "log10_of_the_rate_per_second": {"r²SCAN": 5.3, "HSE06": 5.2, "DD-PBE0": 5.0, "HISS": 4.2, "HSE06, relaxed": 5.2}, "range_in_decades": 1.1, "H's_rate_over_D's": 2.1}}}]}, {"charge": "−1", "start": {"hydrogen_is": "H on metal", "hydrogen": [{"nearest_O_Å": 2.34, "its_metals": "In at 1.83 Å (5 O), In at 2.06 Å (4 O), Zn at 2.16 Å (4 O)", "Bader_charge_e": -0.46}]}, "search": "22 relaxations at neighbouring places, 16 NEBs and 22 saddles", "ionising": "It can give electrons to the conduction band, as it becomes a hydroxyl. In r²SCAN the lowest such way found has its top 1.79 eV over the start. That is only an upper bound, and has no rate, since the band lies well over its true edge at this k-point.", "hops": [{"hop": "from H on metal to a hydroxyl", "saddles_on_the_way": 1, "H_moves_Å": [2.16], "film's_change": {"furthest_move": "O by 0.50 Å", "bonds_broken": "1 In–O"}, "saddle": {"its_unstable_mode_moves_most": "H", "hydrogen": [{"nearest_O_Å": 1.538, "its_metals": "In at 1.84 Å (4 O)", "Bader_charge_e": -0.09}], "atoms_within_3.5_Å_of_the_moving_H_xyz": "H 0.00 0.00 0.00; O -1.27 -0.56 -0.67; In 0.81 1.65 0.05; Zn -1.31 -1.61 0.94; O 0.62 -2.10 1.24; In 1.85 -0.55 1.77; O -1.27 2.38 0.01; Zn -2.52 0.93 -0.48; O 2.82 0.71 0.37; Zn -1.16 -0.74 -2.60; O 1.02 2.44 -1.85; O -1.98 -0.70 2.65; Zn -1.03 2.45 -2.27", "imaginary_wavenumber_cm⁻¹": 986}, "end": {"hydrogen_is": "a hydroxyl", "hydrogen": [{"nearest_O_Å": 0.983, "next_O_Å": 2.68, "between_those_O_Å": 3.06, "nearest_O's_metals": "Zn at 2.04 Å (4 O), Zn at 2.04 Å (4 O), Zn at 2.06 Å (4 O)", "Bader_charge_e": 0.49}], "trapped_electrons": {"of_the_highest_filled_level": "In with 4 O has 15% (and gains 0.60 e), In with 4 O has 8% (and gains 0.20 e)", "closest_of_those_metals": "In–In at 2.89 Å, against 3.27 in the perfect film"}}, "end_over_the_start_eV": {"r²SCAN": 0.01, "HSE06": 0.03, "DD-PBE0": 0.07, "HISS": 0.22, "HSE06, relaxed": 0.01}, "barrier_eV": {"r²SCAN": 0.86, "HSE06": 0.91, "DD-PBE0": 0.94, "HISS": 1.04, "HSE06, relaxed": 0.91}, "barrier's_range_across_methods": {"eV": 0.18, "percent_of_their_mean": 19}, "zero-point_change_eV": -0.07, "rates": {"100 °C": {"prefactor_THz": 220.0, "log10_of_the_rate_per_second": {"HSE06": 2.0, "DD-PBE0": 1.7, "HISS": 0.3, "HSE06, relaxed": 2.0}, "range_in_decades": 1.7, "H's_rate_over_D's": 2.8}, "250 °C": {"prefactor_THz": 110.0, "log10_of_the_rate_per_second": {"HSE06": 5.3, "DD-PBE0": 5.0, "HISS": 4.1, "HSE06, relaxed": 5.3}, "range_in_decades": 1.2, "H's_rate_over_D's": 1.9}, "400 °C": {"prefactor_THz": 82.0, "log10_of_the_rate_per_second": {"HSE06": 7.1, "DD-PBE0": 6.9, "HISS": 6.2, "HSE06, relaxed": 7.1}, "range_in_decades": 0.9, "H's_rate_over_D's": 1.7}}, "notes": ["At the saddle, in r²SCAN, the highest filled level lies over the conduction edge or within 0.3 eV of it, so in a larger cell the band may take its electrons.", "At the end, in r²SCAN and HSE06, the highest filled level lies over the conduction edge or within 0.3 eV of it, so in a larger cell the band may take its electrons."]}, {"hop": "H moves among the metals", "saddles_on_the_way": 1, "H_moves_Å": [4.77], "film's_change": {"furthest_move": "Zn by 0.74 Å", "move_over_0.5_Å": "1 Zn", "bonds_broken": "1 Zn–O"}, "saddle": {"its_unstable_mode_moves_most": "H", "hydrogen": [{"nearest_O_Å": 2.583, "its_metals": "In at 1.81 Å (4 O)", "Bader_charge_e": -0.39}], "atoms_within_3.5_Å_of_the_moving_H_xyz": "H 0.00 0.00 0.00; In -0.16 1.43 1.10; Zn -2.13 -0.76 -1.24; O -2.43 -0.62 0.62; O 1.73 0.57 1.84; O -0.03 2.57 -0.64; In 0.69 1.36 -2.29; O -1.53 0.88 -2.28; O 1.25 -0.76 -2.52; Zn 3.02 -0.30 0.75; O -0.36 -2.07 2.54; O -2.15 2.11 1.42; Zn -2.06 2.44 -1.04; In 0.96 -0.72 3.29", "imaginary_wavenumber_cm⁻¹": 106}, "end": {"hydrogen_is": "H on metal", "hydrogen": [{"nearest_O_Å": 2.642, "its_metals": "Zn at 1.67 Å (3 O), In at 1.97 Å (6 O)", "Bader_charge_e": -0.44}]}, "end_over_the_start_eV": {"r²SCAN": -0.02, "HSE06": 0.04, "DD-PBE0": 0.04, "HISS": 0.01, "HSE06, relaxed": 0.03}, "barrier_eV": {"r²SCAN": 0.88, "HSE06": 0.93, "DD-PBE0": 0.93, "HISS": 0.94, "HSE06, relaxed": 0.92}, "barrier's_range_across_methods": {"eV": 0.07, "percent_of_their_mean": 7}, "zero-point_change_eV": -0.03, "rates": {"100 °C": {"prefactor_THz": 28.0, "log10_of_the_rate_per_second": {"r²SCAN": 1.6, "HSE06": 0.9, "DD-PBE0": 0.9, "HISS": 0.7, "HSE06, relaxed": 1.0}, "range_in_decades": 0.9, "H's_rate_over_D's": 1.3}, "250 °C": {"prefactor_THz": 25.0, "log10_of_the_rate_per_second": {"r²SCAN": 4.9, "HSE06": 4.5, "DD-PBE0": 4.4, "HISS": 4.3, "HSE06, relaxed": 4.5}, "range_in_decades": 0.6, "H's_rate_over_D's": 1.2}, "400 °C": {"prefactor_THz": 23.0, "log10_of_the_rate_per_second": {"r²SCAN": 6.8, "HSE06": 6.4, "DD-PBE0": 6.4, "HISS": 6.3, "HSE06, relaxed": 6.5}, "range_in_decades": 0.5, "H's_rate_over_D's": 1.1}}}]}], "note_on_the_runs": "A run of rough relaxations has up to four, with the time of all and the steps of the longest.", "run_times": ["rough r²SCAN relaxations of a search, in our DFT code, 11 runs (157 atoms): 90 to 437 s each on 8 vCPUs (AMD EPYC, Intel Xeon).", "rough r²SCAN bands, with their saddles and descents, in our DFT code, 37 runs (157 atoms): 201 to 2,164 s each on 8 vCPUs (AMD EPYC, Intel Xeon).", "r²SCAN saddle search and single point, in our DFT code, 6 runs (157 atoms): 243 to 324 s each on 8 vCPUs (AMD EPYC, Intel Xeon).", "single points in HSE06, DD-PBE0, HISS, with the search for lower states, in our DFT code, 10 runs (157 atoms): 34 to 173 s each on one H200.", "HSE06 saddle search and single point, in our DFT code, 5 runs (157 atoms): 27 to 35 s each on one H200.", "r²SCAN relaxation and single point, in our DFT code, 5 runs (157 atoms): 206 to 239 s each on 8 vCPUs (AMD EPYC).", "HSE06 relaxation and single point, in our DFT code, 5 runs (157 atoms): 20 to 28 s each on one H200.", "the whole cell's rough r²SCAN force constants, by finite differences, in our DFT code, 7 runs (157 atoms): 142 to 221 s each on one H200."]}